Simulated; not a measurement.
{"series": "Cu adatoms at an A step (with a square microfacet) of Cu(111), with a solute in its edge", "what_changes": "the solute", "about": "These values are gathered from the members' own records, and the series may have further members that aren't given here. A pair of members is compared in the methods that have both. The methods disagree on it if two put it in opposite orders, each by more than any stated margin, and it's otherwise too close to tell if one is within that margin. Signs are counted likewise. A percentage is null where the mean size is within the margin. Agreement between methods doesn't show that they're right.", "quantities": [{"quantity": "barrier for hopping along the step's foot, in eV", "methods_and_checks": ["Plane-wave PAW in the DFT code. Sites and paths were searched on a learned potential that was corrected to each member's first method, and were converged in every semilocal one, while any hybrid's values are single points. The steps lie only four to six rows apart, and wider terraces weren't tried. That, the slab's thinness and its k-mesh can each move a small value by a large part of itself. A barrier for hopping is the highest saddle on the lowest route that was found from the adatom's lowest site to a copy of it, less that site's energy. Against 5 measured barriers along steps, r²SCAN+rVV10's median error is 35% (0.27 eV), and against 10 measured Ehrlich–Schwoebel barriers it is 0.15 eV (120% of their mean size), with 0.68 eV the worst. PBEsol's are 39% and 136%, and RPBE's 30% and 98%. Always guessing the median measured value would err by 18% and 0.05 eV (44%), so both miss our marks. It was noticed afterwards that one measured descent probably counts from a trap at the step's brink. Counted so, r²SCAN+rVV10's median error falls to 0.10 eV (85%), which still misses. Real steps have kinks, at which descent can be easier."], "members": [{"member": "none", "r²SCAN+rVV10": 0.348, "PBEsol": 0.355, "RPBE": 0.292}, {"member": "Mg", "note": "Its own record lists a doubt, and the adatom is only metastable on the surface.", "r²SCAN+rVV10": 0.413, "PBEsol": 0.405, "RPBE": 0.314}, {"member": "Al", "r²SCAN+rVV10": 0.391, "PBEsol": 0.387, "RPBE": 0.369}, {"member": "Si", "r²SCAN+rVV10": 0.44, "PBEsol": 0.445, "RPBE": 0.377}, {"member": "Ti", "PBEsol": 0.426, "r²SCAN+rVV10": 0.436, "RPBE": 0.327}, {"member": "Mn", "PBEsol": 0.361, "r²SCAN+rVV10": 0.365, "RPBE": 0.293}, {"member": "Co", "PBEsol": 0.422, "r²SCAN+rVV10": 0.355, "RPBE": 0.343}, {"member": "Ni", "r²SCAN+rVV10": 0.418, "PBEsol": 0.426, "RPBE": 0.363}, {"member": "Zn", "r²SCAN+rVV10": 0.355, "PBEsol": 0.363, "RPBE": 0.294}, {"member": "Ge", "r²SCAN+rVV10": 0.352, "PBEsol": 0.354, "RPBE": 0.289}, {"member": "Ru", "PBEsol": 0.45, "r²SCAN+rVV10": 0.361, "RPBE": 0.392}, {"member": "Ag", "r²SCAN+rVV10": 0.299, "PBEsol": 0.305, "RPBE": 0.249}, {"member": "In", "note": "Its own record lists a doubt, and the adatom is only metastable on the surface.", "r²SCAN+rVV10": 0.317, "PBEsol": 0.324, "RPBE": 0.262}, {"member": "Sn", "note": "Its own record lists a doubt, and the adatom is only metastable on the surface.", "r²SCAN+rVV10": 0.264, "PBEsol": 0.277, "RPBE": 0.232}, {"member": "Sb", "note": "Its own record lists a doubt, and the adatom is only metastable on the surface.", "r²SCAN+rVV10": 0.239, "PBEsol": 0.25, "RPBE": 0.194}, {"member": "Ta", "r²SCAN+rVV10": 0.396, "PBEsol": 0.376, "RPBE": 0.318}, {"member": "W", "note": "Its own record lists a doubt.", "PBEsol": 0.441, "r²SCAN+rVV10": 0.381, "RPBE": 0.412}, {"member": "Bi", "note": "Its own record lists a doubt, and the adatom is only metastable on the surface.", "r²SCAN+rVV10": 0.253, "PBEsol": 0.262, "RPBE": 0.206}], "agreement": {"margin": 0.02, "all methods": {"on_each_member's_sign": {"agree": 18, "disagree": 0}, "on_each_pair's_order": {"agree": 99, "disagree": 14, "too_close_to_tell": 40}}, "PBEsol against r²SCAN+rVV10": {"on_each_member's_sign": {"agree": 18, "disagree": 0}, "on_each_pair's_order": {"agree": 106, "disagree": 8, "too_close_to_tell": 39}, "mean_difference": 0.0137, "mean_absolute_difference_as_percent_of_the_mean_size": 5.3, "mean_absolute_difference_in_changes_between_members_as_percent_of_their_mean_size": 40.4}, "RPBE against r²SCAN+rVV10": {"on_each_member's_sign": {"agree": 18, "disagree": 0}, "on_each_pair's_order": {"agree": 103, "disagree": 13, "too_close_to_tell": 37}, "mean_difference": -0.0476, "mean_absolute_difference_as_percent_of_the_mean_size": 15.4, "mean_absolute_difference_in_changes_between_members_as_percent_of_their_mean_size": 58.7}}}, {"quantity": "Ehrlich–Schwoebel barrier, by a hop, in eV", "methods_and_checks": ["Plane-wave PAW in the DFT code. Sites and paths were searched on a learned potential that was corrected to each member's first method, and were converged in every semilocal one, while any hybrid's values are single points. The steps lie only four to six rows apart, and wider terraces weren't tried. That, the slab's thinness and its k-mesh can each move a small value by a large part of itself. An Ehrlich–Schwoebel barrier is the descent's saddle less that of the terrace's hop. Against 5 measured barriers along steps, r²SCAN+rVV10's median error is 35% (0.27 eV), and against 10 measured Ehrlich–Schwoebel barriers it is 0.15 eV (120% of their mean size), with 0.68 eV the worst. PBEsol's are 39% and 136%, and RPBE's 30% and 98%. Always guessing the median measured value would err by 18% and 0.05 eV (44%), so both miss our marks. It was noticed afterwards that one measured descent probably counts from a trap at the step's brink. Counted so, r²SCAN+rVV10's median error falls to 0.10 eV (85%), which still misses. Real steps have kinks, at which descent can be easier."], "members": [{"member": "none", "r²SCAN+rVV10": 0.576, "PBEsol": 0.552, "RPBE": 0.411}, {"member": "Mg", "note": "Its own record lists a doubt, and the adatom is only metastable on the surface.", "r²SCAN+rVV10": 0.454, "PBEsol": 0.431, "RPBE": 0.223}, {"member": "Al", "r²SCAN+rVV10": 0.373, "PBEsol": 0.333, "RPBE": 0.133}, {"member": "Si", "r²SCAN+rVV10": 0.302, "PBEsol": 0.247, "RPBE": 0.092}, {"member": "Ti", "PBEsol": 0.235, "r²SCAN+rVV10": 0.291, "RPBE": 0.027}, {"member": "Mn", "PBEsol": 0.409, "r²SCAN+rVV10": 0.466, "RPBE": 0.227}, {"member": "Co", "PBEsol": 0.339, "r²SCAN+rVV10": 0.501, "RPBE": 0.28}, {"member": "Ni", "r²SCAN+rVV10": 0.386, "PBEsol": 0.365, "RPBE": 0.243}, {"member": "Zn", "r²SCAN+rVV10": 0.546, "PBEsol": 0.524, "RPBE": 0.359}, {"member": "Ge", "r²SCAN+rVV10": 0.553, "PBEsol": 0.505, "RPBE": 0.352}, {"member": "Ru", "PBEsol": 0.137, "r²SCAN+rVV10": 0.281, "RPBE": 0.052}, {"member": "Ag", "r²SCAN+rVV10": 0.681, "PBEsol": 0.649, "RPBE": 0.499}, {"member": "In", "note": "Its own record lists a doubt, and the adatom is only metastable on the surface.", "r²SCAN+rVV10": 0.492, "PBEsol": 0.466, "RPBE": 0.322}, {"member": "Sn", "note": "Its own record lists a doubt, and the adatom is only metastable on the surface.", "r²SCAN+rVV10": 0.64, "PBEsol": 0.595, "RPBE": 0.445}, {"member": "Sb", "note": "Its own record lists a doubt, and the adatom is only metastable on the surface.", "r²SCAN+rVV10": 0.861, "PBEsol": 0.8, "RPBE": 0.627}, {"member": "Ta", "r²SCAN+rVV10": 0.022, "PBEsol": -0.011, "RPBE": -0.204}, {"member": "W", "note": "Its own record lists a doubt.", "PBEsol": -0.178, "r²SCAN+rVV10": -0.037, "RPBE": -0.258}, {"member": "Bi", "note": "Its own record lists a doubt, and the adatom is only metastable on the surface.", "r²SCAN+rVV10": 0.852, "PBEsol": 0.789, "RPBE": 0.632}], "agreement": {"margin": 0.02, "all methods": {"on_each_member's_sign": {"agree": 17, "disagree": 1}, "on_each_pair's_order": {"agree": 140, "disagree": 4, "too_close_to_tell": 9}}, "PBEsol against r²SCAN+rVV10": {"on_each_member's_sign": {"agree": 17, "disagree": 0, "too_close_to_tell": 1}, "on_each_pair's_order": {"agree": 142, "disagree": 3, "too_close_to_tell": 8}, "mean_difference": -0.0585, "mean_absolute_difference_as_percent_of_the_mean_size": 12.7, "mean_absolute_difference_in_changes_between_members_as_percent_of_their_mean_size": 16.5}, "RPBE against r²SCAN+rVV10": {"on_each_member's_sign": {"agree": 17, "disagree": 1}, "on_each_pair's_order": {"agree": 144, "disagree": 0, "too_close_to_tell": 9}, "mean_difference": -0.21, "mean_absolute_difference_as_percent_of_the_mean_size": 45.4, "mean_absolute_difference_in_changes_between_members_as_percent_of_their_mean_size": 13.1}}}, {"quantity": "Ehrlich–Schwoebel barrier, by exchange, in eV", "methods_and_checks": ["Plane-wave PAW in the DFT code. Sites and paths were searched on a learned potential that was corrected to each member's first method, and were converged in every semilocal one, while any hybrid's values are single points. The steps lie only four to six rows apart, and wider terraces weren't tried. That, the slab's thinness and its k-mesh can each move a small value by a large part of itself. An Ehrlich–Schwoebel barrier is the descent's saddle less that of the terrace's hop. Against 5 measured barriers along steps, r²SCAN+rVV10's median error is 35% (0.27 eV), and against 10 measured Ehrlich–Schwoebel barriers it is 0.15 eV (120% of their mean size), with 0.68 eV the worst. PBEsol's are 39% and 136%, and RPBE's 30% and 98%. Always guessing the median measured value would err by 18% and 0.05 eV (44%), so both miss our marks. It was noticed afterwards that one measured descent probably counts from a trap at the step's brink. Counted so, r²SCAN+rVV10's median error falls to 0.10 eV (85%), which still misses. Real steps have kinks, at which descent can be easier."], "members": [{"member": "none", "r²SCAN+rVV10": 0.369, "PBEsol": 0.363, "RPBE": 0.328}, {"member": "Mg", "note": "Its own record lists a doubt, and the adatom is only metastable on the surface.", "r²SCAN+rVV10": 0.052, "PBEsol": 0.036, "RPBE": -0.037}, {"member": "Al", "r²SCAN+rVV10": 0.181, "PBEsol": 0.16, "RPBE": 0.151}, {"member": "Si", "r²SCAN+rVV10": 0.22, "PBEsol": 0.176, "RPBE": 0.104}, {"member": "Ti", "PBEsol": -0.128, "r²SCAN+rVV10": -0.053, "RPBE": -0.158}, {"member": "Mn", "PBEsol": 0.104, "r²SCAN+rVV10": 0.038, "RPBE": 0.076}, {"member": "Co", "PBEsol": 0.197, "r²SCAN+rVV10": 0.152, "RPBE": 0.165}, {"member": "Ni", "r²SCAN+rVV10": 0.299, "PBEsol": 0.292, "RPBE": 0.262}, {"member": "Zn", "r²SCAN+rVV10": 0.218, "PBEsol": 0.203, "RPBE": 0.167}, {"member": "Ge", "r²SCAN+rVV10": 0.288, "PBEsol": 0.24, "RPBE": 0.215}, {"member": "Ru", "PBEsol": -0.118, "r²SCAN+rVV10": -0.102, "RPBE": -0.093}, {"member": "Ag", "r²SCAN+rVV10": 0.178, "PBEsol": 0.2, "RPBE": 0.162}, {"member": "In", "note": "Its own record lists a doubt, and the adatom is only metastable on the surface.", "r²SCAN+rVV10": 0.036, "PBEsol": 0.035, "RPBE": 0.049}, {"member": "Sn", "note": "Its own record lists a doubt, and the adatom is only metastable on the surface.", "r²SCAN+rVV10": 0.174, "PBEsol": 0.156, "RPBE": 0.181}, {"member": "Sb", "note": "Its own record lists a doubt, and the adatom is only metastable on the surface.", "r²SCAN+rVV10": 0.334, "PBEsol": 0.308, "RPBE": 0.331}, {"member": "Ta", "r²SCAN+rVV10": -0.268, "PBEsol": -0.303, "RPBE": -0.308}, {"member": "W", "note": "Its own record lists a doubt.", "PBEsol": -0.325, "r²SCAN+rVV10": -0.225, "RPBE": -0.257}, {"member": "Bi", "note": "Its own record lists a doubt, and the adatom is only metastable on the surface.", "r²SCAN+rVV10": 0.373, "PBEsol": 0.336, "RPBE": 0.317}], "agreement": {"margin": 0.02, "all methods": {"on_each_member's_sign": {"agree": 17, "disagree": 1}, "on_each_pair's_order": {"agree": 128, "disagree": 8, "too_close_to_tell": 17}}, "PBEsol against r²SCAN+rVV10": {"on_each_member's_sign": {"agree": 18, "disagree": 0}, "on_each_pair's_order": {"agree": 132, "disagree": 5, "too_close_to_tell": 16}, "mean_difference": -0.0184, "mean_absolute_difference_as_percent_of_the_mean_size": 16.8, "mean_absolute_difference_in_changes_between_members_as_percent_of_their_mean_size": 19.4}, "RPBE against r²SCAN+rVV10": {"on_each_member's_sign": {"agree": 17, "disagree": 1}, "on_each_pair's_order": {"agree": 130, "disagree": 5, "too_close_to_tell": 18}, "mean_difference": -0.0338, "mean_absolute_difference_as_percent_of_the_mean_size": 21.6, "mean_absolute_difference_in_changes_between_members_as_percent_of_their_mean_size": 22.7}}}, {"quantity": "energy at the step's foot, from the terrace, in eV", "methods_and_checks": ["Plane-wave PAW in the DFT code. Sites and paths were searched on a learned potential that was corrected to each member's first method, and were converged in every semilocal one, while any hybrid's values are single points. The steps lie only four to six rows apart, and wider terraces weren't tried. That, the slab's thinness and its k-mesh can each move a small value by a large part of itself. It is negative where the step's foot binds the adatom more strongly than the terrace does. It wasn't checked against measurements."], "members": [{"member": "none", "r²SCAN+rVV10": -0.658, "PBEsol": -0.658, "RPBE": -0.481}, {"member": "Mg", "note": "Its own record lists a doubt, and the adatom is only metastable on the surface.", "r²SCAN+rVV10": -0.599, "PBEsol": -0.592, "RPBE": -0.467}, {"member": "Al", "r²SCAN+rVV10": -0.765, "PBEsol": -0.771, "RPBE": -0.623}, {"member": "Si", "r²SCAN+rVV10": -0.755, "PBEsol": -0.765, "RPBE": -0.59}, {"member": "Ti", "PBEsol": -0.809, "r²SCAN+rVV10": -0.722, "RPBE": -0.63}, {"member": "Mn", "PBEsol": -0.702, "r²SCAN+rVV10": -0.672}, {"member": "Co", "PBEsol": -0.776, "r²SCAN+rVV10": -0.684, "RPBE": -0.547}, {"member": "Ni", "r²SCAN+rVV10": -0.766, "PBEsol": -0.766, "RPBE": -0.585}, {"member": "Zn", "r²SCAN+rVV10": -0.671, "PBEsol": -0.668, "RPBE": -0.504}, {"member": "Ge", "r²SCAN+rVV10": -0.676, "PBEsol": -0.684, "RPBE": -0.506}, {"member": "Ru", "PBEsol": -0.959, "r²SCAN+rVV10": -0.826, "RPBE": -0.723}, {"member": "Ag", "r²SCAN+rVV10": -0.58, "PBEsol": -0.594, "RPBE": -0.408}, {"member": "In", "note": "Its own record lists a doubt, and the adatom is only metastable on the surface.", "r²SCAN+rVV10": -0.704, "PBEsol": -0.703, "RPBE": -0.531}, {"member": "Sn", "note": "Its own record lists a doubt, and the adatom is only metastable on the surface.", "r²SCAN+rVV10": -0.663, "PBEsol": -0.671, "RPBE": -0.498}, {"member": "Sb", "note": "Its own record lists a doubt, and the adatom is only metastable on the surface.", "r²SCAN+rVV10": -0.534, "PBEsol": -0.553, "RPBE": -0.386}, {"member": "Ta", "r²SCAN+rVV10": -0.946, "PBEsol": -0.966, "RPBE": -0.815}, {"member": "W", "note": "Its own record lists a doubt.", "PBEsol": -1.065, "r²SCAN+rVV10": -0.958, "RPBE": -0.836}, {"member": "Bi", "note": "Its own record lists a doubt, and the adatom is only metastable on the surface.", "r²SCAN+rVV10": -0.496, "PBEsol": -0.509, "RPBE": -0.361}], "agreement": {"margin": 0.02, "all methods": {"on_each_member's_sign": {"agree": 18, "disagree": 0}, "on_each_pair's_order": {"agree": 123, "disagree": 3, "too_close_to_tell": 27}}, "PBEsol against r²SCAN+rVV10": {"on_each_member's_sign": {"agree": 18, "disagree": 0}, "on_each_pair's_order": {"agree": 124, "disagree": 3, "too_close_to_tell": 26}, "mean_difference": -0.0298, "mean_absolute_difference_as_percent_of_the_mean_size": 4.4, "mean_absolute_difference_in_changes_between_members_as_percent_of_their_mean_size": 31.6}, "RPBE against r²SCAN+rVV10": {"on_each_member's_sign": {"agree": 17, "disagree": 0}, "on_each_pair's_order": {"agree": 117, "disagree": 2, "too_close_to_tell": 17}, "mean_difference": 0.148, "mean_absolute_difference_as_percent_of_the_mean_size": 20.9, "mean_absolute_difference_in_changes_between_members_as_percent_of_their_mean_size": 21.3}}}, {"quantity": "adsorption energy at the step's foot, in eV", "methods_and_checks": ["Plane-wave PAW in the DFT code. Sites and paths were searched on a learned potential that was corrected to each member's first method, and were converged in every semilocal one, while any hybrid's values are single points. The steps lie only four to six rows apart, and wider terraces weren't tried. That, the slab's thinness and its k-mesh can each move a small value by a large part of itself. An adsorption energy is from the clean slab and the free atom, and is negative where the atom binds. Against 26 measured adsorption energies of metal atoms, nearly all on metals, r²SCAN+rVV10's median error is 26% (0.53 eV; always guessing the measured median gives 15%), and it binds too strongly in 21. That misses our mark of 10%."], "members": [{"member": "none", "r²SCAN+rVV10": -3.845, "PBEsol": -3.775, "RPBE": -2.805}, {"member": "Mg", "note": "Its own record lists a doubt, and the adatom is only metastable on the surface.", "r²SCAN+rVV10": -3.773, "PBEsol": -3.705, "RPBE": -2.804}, {"member": "Al", "r²SCAN+rVV10": -3.914, "PBEsol": -3.853, "RPBE": -2.916}, {"member": "Si", "r²SCAN+rVV10": -3.888, "PBEsol": -3.834, "RPBE": -2.867}, {"member": "Ti", "PBEsol": -3.892, "r²SCAN+rVV10": -3.872, "RPBE": -2.915}, {"member": "Mn", "PBEsol": -3.82, "r²SCAN+rVV10": -3.854, "RPBE": -2.868}, {"member": "Co", "PBEsol": -3.87, "r²SCAN+rVV10": -3.888, "RPBE": -2.869}, {"member": "Ni", "r²SCAN+rVV10": -3.942, "PBEsol": -3.871, "RPBE": -2.888}, {"member": "Zn", "r²SCAN+rVV10": -3.838, "PBEsol": -3.766, "RPBE": -2.816}, {"member": "Ge", "r²SCAN+rVV10": -3.802, "PBEsol": -3.743, "RPBE": -2.775}, {"member": "Ru", "PBEsol": -4.015, "r²SCAN+rVV10": -3.981, "RPBE": -2.997}, {"member": "Ag", "r²SCAN+rVV10": -3.762, "PBEsol": -3.704, "RPBE": -2.728}, {"member": "In", "note": "Its own record lists a doubt, and the adatom is only metastable on the surface.", "r²SCAN+rVV10": -3.833, "PBEsol": -3.762, "RPBE": -2.804}, {"member": "Sn", "note": "Its own record lists a doubt, and the adatom is only metastable on the surface.", "r²SCAN+rVV10": -3.792, "PBEsol": -3.73, "RPBE": -2.765}, {"member": "Sb", "note": "Its own record lists a doubt, and the adatom is only metastable on the surface.", "r²SCAN+rVV10": -3.663, "PBEsol": -3.613, "RPBE": -2.651}, {"member": "Ta", "r²SCAN+rVV10": -4.095, "PBEsol": -4.041, "RPBE": -3.096}, {"member": "W", "note": "Its own record lists a doubt.", "PBEsol": -4.124, "r²SCAN+rVV10": -4.106, "RPBE": -3.11}, {"member": "Bi", "note": "Its own record lists a doubt, and the adatom is only metastable on the surface.", "r²SCAN+rVV10": -3.625, "PBEsol": -3.568, "RPBE": -2.623}], "agreement": {"margin": 0.02, "all methods": {"on_each_member's_sign": {"agree": 18, "disagree": 0}, "on_each_pair's_order": {"agree": 126, "disagree": 5, "too_close_to_tell": 22}}, "PBEsol against r²SCAN+rVV10": {"on_each_member's_sign": {"agree": 18, "disagree": 0}, "on_each_pair's_order": {"agree": 132, "disagree": 2, "too_close_to_tell": 19}, "mean_difference": 0.0437, "mean_absolute_difference_as_percent_of_the_mean_size": 1.3, "mean_absolute_difference_in_changes_between_members_as_percent_of_their_mean_size": 24.9}, "RPBE against r²SCAN+rVV10": {"on_each_member's_sign": {"agree": 18, "disagree": 0}, "on_each_pair's_order": {"agree": 129, "disagree": 3, "too_close_to_tell": 21}, "mean_difference": 1.01, "mean_absolute_difference_as_percent_of_the_mean_size": 26.2, "mean_absolute_difference_in_changes_between_members_as_percent_of_their_mean_size": 21.0}}}]}